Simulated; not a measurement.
{"formula": "Pt(SO4)2", "space_group": "C2/m", "property": "phonon spectrum", "method": {"name": "harmonic phonons by finite displacements in r²SCAN+rVV10", "program": "The DFT code for the forces and phonopy 4.13 for the dynamical matrices, with our own scripts for the force constants, their interpolation and the sums", "known_error": "In our tests of r²SCAN on insulators without moments, the highest optical frequency at Γ, without any longitudinal shift, was typically 1.3% from the measured one (91 crystals) and the entropy at 298 K 1.2% (62), with nine in ten within about 6 and 4%, but one soft polar mode was 30% too low. Those tests had phonopy's usual interpolation, and not this one, which hasn't been tested against measurement. It's least sure for the softest sound waves, which it can make too stiff or too soft, and so for the displacements, above all in layers, chains or molecules."}, "notes": ["The force constants are from frozen waves at 6 distinct wavevectors, on a superlattice that is at least 9 Å across. 2 further waves were calculated apart, and the interpolation doesn't use them.", "The LO–TO splitting is from Born charges and ε∞ found by perturbation theory with r²SCAN.", "The optical frequencies at Γ are without the shift of the longitudinal modes.", "The sums over the modes are given whether or not the crystal survives to each temperature, and leave out anharmonicity and thermal expansion.", "An instability between the calculated wavevectors could be missed, as could a weak one to a uniform strain.", "The Debye temperature is that of a Debye spectrum with the same mean frequency, and can lie far from the usual one, which rests on the sound waves.", "Wavevectors q are in the reciprocal axes of the conventional cell.", "The values leave out spin–orbit coupling.", "The remaining notes are on the crystal's structure and ground state.", "In our tests on compounds of Rh, Ir, Pd, Pt or Au with oxygen or a halogen, the gap in r²SCAN+rVV10 was typically 30 to 50% narrower than HSE06's, which may itself be too wide."], "caution": "Some of these results are doubtful; see the notes after them.", "values": {"has_imaginary_modes": false, "highest_frequency_cm-1": 1386, "optical_frequencies_at_gamma_cm-1": [87, 136, 166, 170, 220, 237, 259, 277, 309, 313, 362, 399, 400, 402, 546, 546, 580, 590, 597, 610, 660, 687, 895, 897, 897, 942, 973, 1042, 1347, 1349], "highest_longitudinal_frequency_at_gamma_cm-1": 1384, "frequencies_at_zone_boundary_cm-1": {"q = (1/2, 1/2, 0)": [19, 36, 55, 69, 140, 169, 172, 217, 232, 253, 278, 308, 316, 362, 400, 402, 403, 546, 548, 583, 590, 601, 608, 669, 686, 896, 898, 911, 940, 975, 1042, 1352, 1360], "q = (1, 0, 0)": [38, 42, 55, 66, 145, 173, 173, 213, 228, 245, 279, 312, 316, 363, 394, 402, 406, 546, 549, 588, 592, 601, 605, 675, 687, 900, 901, 910, 926, 973, 1043, 1340, 1386], "q = (0, 0, 1/2)": [74, 75, 84, 121, 133, 143, 166, 205, 233, 251, 275, 309, 358, 360, 373, 398, 399, 532, 549, 593, 604, 605, 612, 681, 700, 891, 903, 903, 948, 978, 1112, 1348, 1348], "q = (1/2, 1/2, 1/2)": [77, 81, 83, 126, 130, 142, 165, 205, 240, 247, 274, 311, 354, 367, 371, 395, 400, 528, 553, 586, 599, 608, 612, 674, 702, 892, 901, 904, 949, 986, 1093, 1350, 1351], "q = (1, 0, 1/2)": [83, 85, 85, 126, 133, 140, 163, 207, 243, 245, 273, 314, 345, 368, 375, 392, 403, 526, 555, 582, 597, 608, 611, 669, 706, 893, 900, 907, 946, 991, 1080, 1352, 1356]}, "dispersion_cm-1": {"(ζ, 0, 0)": {"ζ = 0": [0, 0, 0, 87, 136, 165, 170, 220, 237, 259, 277, 309, 313, 362, 399, 402, 403, 546, 550, 580, 597, 601, 610, 674, 687, 895, 897, 904, 942, 979, 1042, 1347, 1383], "ζ = 1/2*": [23, 36, 39, 81, 139, 172, 173, 220, 228, 250, 282, 307, 316, 362, 395, 402, 406, 546, 550, 583, 596, 598, 608, 676, 685, 898, 901, 904, 936, 977, 1040, 1344, 1384], "ζ = 1": [38, 42, 55, 66, 145, 173, 173, 213, 228, 245, 279, 312, 316, 363, 394, 402, 406, 546, 549, 588, 592, 601, 605, 675, 687, 900, 901, 910, 926, 973, 1043, 1340, 1386]}, "(0, ζ, 0)": {"ζ = 0": [0, 0, 0, 87, 139, 165, 170, 220, 237, 259, 277, 309, 313, 363, 400, 402, 405, 546, 546, 580, 590, 604, 610, 660, 687, 897, 897, 916, 942, 973, 1042, 1347, 1349], "ζ = 1/2*": [26, 42, 47, 70, 143, 171, 173, 221, 228, 251, 281, 307, 315, 363, 396, 401, 411, 546, 547, 583, 589, 602, 605, 669, 685, 898, 898, 915, 937, 974, 1041, 1343, 1363], "ζ = 1": [38, 42, 55, 66, 145, 173, 173, 213, 228, 245, 279, 312, 316, 363, 394, 402, 406, 546, 549, 588, 592, 601, 605, 675, 687, 900, 901, 910, 926, 973, 1043, 1340, 1386]}, "(0, 0, ζ)": {"ζ = 0": [0, 0, 0, 87, 136, 165, 170, 222, 237, 259, 304, 309, 313, 362, 399, 401, 402, 546, 546, 580, 597, 606, 610, 687, 704, 895, 897, 901, 942, 1042, 1105, 1347, 1349], "ζ = 1/4*": [37, 50, 93, 98, 122, 178, 186, 199, 220, 250, 272, 340, 342, 359, 368, 394, 410, 538, 549, 590, 596, 611, 613, 672, 707, 896, 898, 905, 939, 1009, 1112, 1347, 1349], "ζ = 1/2": [74, 75, 84, 121, 133, 143, 166, 205, 233, 251, 275, 309, 358, 360, 373, 398, 399, 532, 549, 593, 604, 605, 612, 681, 700, 891, 903, 903, 948, 978, 1112, 1348, 1348]}}, "density_of_states": {"bin_width_cm-1": 100, "percent_of_modes": [10, 12, 11, 15, 3, 12, 10, 2, 4, 10, 4, 0, 0, 6]}, "mean_frequency_cm-1": 521, "mean_frequency_by_element_cm-1": {"Pt": 185, "S": 652, "O": 530}, "debye_temperature_of_the_mean_frequency_K": 999, "widest_gap_cm-1": 227, "branch_groups": [{"branches": 17, "range_cm-1": [0, 416], "kinetic_energy_percent": {"O": 69, "Pt": 17, "S": 14}}, {"branches": 2, "range_cm-1": [526, 555], "kinetic_energy_percent": {"O": 75, "S": 24}}, {"branches": 4, "range_cm-1": [580, 619], "kinetic_energy_percent": {"O": 93}}, {"branches": 2, "range_cm-1": [643, 730], "kinetic_energy_percent": {"O": 77, "S": 22}}, {"branches": 3, "range_cm-1": [891, 916], "kinetic_energy_percent": {"O": 81, "S": 18}}, {"branches": 1, "range_cm-1": [926, 949], "kinetic_energy_percent": {"O": 59, "S": 41}}, {"branches": 2, "range_cm-1": [973, 1113], "kinetic_energy_percent": {"O": 66, "S": 33}}, {"branches": 2, "range_cm-1": [1340, 1386], "kinetic_energy_percent": {"O": 59, "S": 41}}], "zero_point_energy_meV_per_atom": 96.9, "vibrational_free_energy_meV_per_atom": {"50 K": 97, "100 K": 95, "200 K": 87, "298 K": 73, "600 K": -1, "1000 K": -148}, "vibrational_entropy_J_per_K_mol_atoms": {"50 K": 1.8, "100 K": 4.9, "200 K": 11.0, "298 K": 16.4, "600 K": 29.4, "1000 K": 40.9}, "isochoric_heat_capacity_J_per_K_mol_atoms": {"50 K": 2.9, "100 K": 6.2, "200 K": 11.7, "298 K": 15.6, "600 K": 21.2, "1000 K": 23.4}, "isochoric_specific_heat_at_298_K_J_per_g_K": 0.442, "mean_on_site_force_constant_N_per_m": {"Pt": 698, "S": 1133, "O": 371}, "rms_displacement_along_one_axis_at_298_K_Å": {"Pt": 0.098, "S": 0.108, "O": 0.126}, "rms_displacement_along_one_axis_at_0_K_Å": {"Pt": 0.032, "S": 0.044, "O": 0.061}, "rms_displacement_by_axis_at_298_K_Å": {"Pt": {"a": 0.107, "b": 0.108, "c": 0.072}, "S": {"a": 0.108, "b": 0.129, "c": 0.081}, "O": {"a": 0.124, "b": 0.147, "c": 0.102}}}, "structure": {"cell": {"a": 9.608, "b": 6.564, "c": 4.546, "beta": 100.89}, "sites": [["Pt", "2a", 0, 0, 0], ["S", "4i", 0.1972, 0, 0.6567], ["O", "4i", 0.1746, 0, 0.3194], ["O", "4i", 0.3455, 0, 0.7639], ["O", "8j", 0.115, 0.1759, 0.765]], "relaxed_in": "r²SCAN+rVV10", "starting_structure": "a calculated one from the Alexandria database"}, "ground_state": {"method": "r²SCAN+rVV10", "program": "dft", "energy_above_hull_meV_per_atom": 0, "magnetic_order": "none"}, "notes_on_the_results": {"notes": ["For the interpolation, each force constant, apart from the dipoles' part, which is summed by Ewald's method, is shared among its pair's periodic images, with weights that fall as the seventh power of their distance, and the shares are then adjusted to meet Born and Huang's conditions of rotational invariance and zero stress. That leaves the modes at the superlattice's own wavevectors as they were calculated.", "Calculated apart, the lowest mode is 24 cm⁻¹ at q = (0, 0, 1/5), where the interpolation gives 30, and 22 cm⁻¹ at q = (0, 2/5, 0), where the interpolation gives 24.", "The zone's boundary is listed only where a wave doubles the cell. The softest mode there has 52% of its kinetic energy on Pt, 32% on O and 16% on S.", "The displacements are rough, since they rest on long waves that slide layers, chains or molecules past one another.", "The dispersion's lines are in the reciprocal axes of the conventional cell, and run from Γ up to the wave that doubles the primitive cell. A point with * is interpolated, which is least sure for the lowest branches, and can make a real mode imaginary, or an imaginary one real. At ζ = 0 the longitudinal modes have their shift for that direction. On a superlattice under 10 Å across, a low mode with * can be off by half or more, as one was in our test of HfVGe.", "The remaining notes are on the crystal's structure and ground state.", "Learned potentials relaxed some other structures of this formula and put them higher, and DFT didn't calculate them, so one may still be lower."]}, "run_times": {"this_property": ["r²SCAN+rVV10 single point, 3 runs (11 atoms): from 12 s (180 k-points) to 15 s (240 k-points) on 4 vCPUs (AMD EPYC), summing to 41 s.", "r²SCAN+rVV10 single point, 111 runs: from 6 s (11 atoms, 192 k-points) to 62 s (55 atoms, 48 k-points) on 16 vCPUs (AMD EPYC), summing to 34 min.", "r²SCAN DFPT permittivity and Born charges with their ground state (11 atoms, 105 k-points, further k-points of its own for the field's response): 12 s on 16 vCPUs (AMD EPYC).", "phonopy, phonon spectrum and thermal properties from given force constants (11 atoms): 4 s on 4 vCPUs (AMD EPYC).", "phonopy, phonon spectrum and thermal properties from given force constants (11 atoms): 34 s on 1 vCPU (Intel Xeon).", "phonopy, phonon density of states from given force constants (11 atoms): 13 s on 1 vCPU (Intel Xeon).", "phonopy, phonon dispersion from given force constants (11 atoms): 1 s on 1 vCPU (Intel Xeon).", "Together these used 9.2 vCPU-hours."]}}